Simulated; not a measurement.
{"formula": "AlSb", "space_group": "P4_2/mnm", "property": "Mössbauer parameters", "of": {"nucleus": "121Sb"}, "method": {"name": "r²SCAN+rVV10", "program": "dft", "known_error": "In our tests its isomer shifts missed 16 measured ones by 0.5 mm/s on average, and its quadrupole couplings missed 83 measured ones of various elements, three of them Sb's, by 10% in the median."}, "notes": ["The parameters are for atoms at rest. Velocities are for the γ ray of 37.13 keV. The coupling is eQVzz, for the ground level's tabulated quadrupole moment Q of −543 mb (Stone, IAEA, INDC(NDS)-0833, 2021).", "The isomer shift is against InSb, from the density at the nucleus by a straight line that is fitted to the measured shifts of 16 sites. In our tests that line put InSb itself at +0.47 mm/s, and not at zero. How well it ranks similar crystals hasn't been tested.", "Spin–orbit coupling is left out, which can move the gradients at and beside Sb. In our tests it moved some heavy elements' by next to nothing, and Bi's in Bi₂Se₃ by over half.", "The remaining notes are on the crystal's structure and ground state.", "Without spin–orbit coupling, a narrow gap in r²SCAN+rVV10 of a compound of Sb, Te, Hg or Tl can be too wide as well as too narrow.", "With spin–orbit coupling a gap in r²SCAN+rVV10 is usually too narrow, so it needn't be nearer the real one than the gap without."], "structure": {"cell": {"a": 7.489, "c": 4.374}, "sites": [["Al", "4f", 0.1721, 0.1721, 0], ["Sb", "4g", 0.1864, 0.8136, 0]], "relaxed_in": "r²SCAN+rVV10", "starting_structure": "a calculated one from the Alexandria database"}, "values": {"sites": {"Sb": {"isomer_shift_mm_per_s": 1.38, "quadrupole_coupling_mm_per_s": -0.4, "Vzz_1e21_V_per_m2": 0.91, "asymmetry": 0.1, "Vzz_axis": "at right angles to c"}}}, "ground_state": {"method": "r²SCAN+rVV10", "program": "dft", "energy_above_hull_meV_per_atom": 84, "magnetic_order": "none"}, "notes_on_the_results": {"notes": ["By Löwdin's projections, Sb's valence shell holds 1.42 s and 3.65 p electrons, of which the p orbital along the axis of Vzz holds 1.24 electrons, and the two across it 1.20 each on average. These counts move charge from anions to cations, so they compare only between sites with like neighbours, and to about 0.03 electron. In our tests an imbalance of under 0.2 electron followed the gradient poorly. In a few test crystals an s electron was worth about −19 mm/s of shift, and a p electron +1.", "The remaining notes are on the crystal's structure and ground state.", "The crystal lies 84 meV per atom above another structure of this formula, a measured one (COD 9008832) in space group F-43m."]}, "run_times": {"this_property": ["r²SCAN+rVV10 single point with electric field gradients (8 atoms, 160 k-points): 9 s on 4 vCPUs (AMD EPYC).", "r²SCAN+rVV10 single point (8 atoms, 160 k-points): 11 s on 4 vCPUs (AMD EPYC).", "Together these used 80 vCPU-seconds."]}}